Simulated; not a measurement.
{"formula": "Dy(SeO3)Cl", "space_group": "Pnma", "property": "band gap under pressure", "method": {"name": "r²SCAN, from cells of slightly less and more volume with the shape and atoms relaxed, at 0 K", "program": "our DFT code", "known_error": "In our tests of r²SCAN on nine mostly stiff crystals without moments, the gap's dE/d ln V was on average 1.0 eV from the measured one and its dE/dP 7 meV per GPa, though a soft crystal's error per GPa can be many times that; none of those tests used our PAW files with 4f in the core."}, "notes": ["With 4f held in the core, the band edges are those of the other electrons, and the real crystal may have a 4f level between them.", "The remaining notes are on the crystal's structure and ground state.", "Dy is calculated as trivalent, with its 4f electrons held in the core, so their moment and levels are left out. Its PAW file is pslibrary's, regenerated with an added f projector that was set by agreement with VASP.", "The gap in r²SCAN is usually too narrow, but the 4f levels that are left out, above all Pr's and Tb's, can really lie inside a wide gap, and make the real one narrower still."], "caution": "Some of these results are doubtful; see the notes after them.", "values": {"gap_slope_with_pressure_meV_per_GPa": -52.0, "gap_slope_with_log_volume_eV": 1.79, "least_direct_gap_slope_with_log_volume_eV": null, "hydrostatic_bulk_modulus_GPa": 34.3}, "structure": {"cell": {"a": 7.286, "b": 6.938, "c": 8.79}, "sites": [["Dy", "4c", 0.1035, 0.25, 0.0385], ["Se", "4c", 0.2113, 0.25, 0.6323], ["Cl", "4c", 0.436, 0.25, 0.1846], ["O", "4c", 0.2504, 0.25, 0.8198], ["O", "8d", 0.1407, 0.573, 0.0691]], "relaxed_in": "r²SCAN", "starting_structure": "a calculated one from the Materials Project"}, "ground_state": {"method": "r²SCAN", "program": "our DFT code", "energy_above_hull_meV_per_atom": 0, "band_gap_eV": 5.0, "magnetic_order_without_4f_moments": "none"}, "notes_on_the_results": {"notes": ["With 2% less and more volume (steps of 0.02 in ln V), and the shape and atoms relaxed, the pressure changes by +0.75 and −0.62 GPa, which is a bulk modulus of 34.3 GPa. Each 1% of volume changes a by 0.92%, b by 0.14% and c by −0.06%.", "The r²SCAN gap changes by −36 meV when squeezed and by +36 meV when stretched, so dE/d ln V is 1.79 eV and dE/dP is −52.0 meV per GPa.", "The least direct gap changes by −40 meV when squeezed and by +23 meV when stretched. Those make no single slope. The squeezed side alone gives a dE/d ln V of 2.01 eV and the stretched side 1.14, and neither counts as a result."]}, "run_times": {"this_property": ["Our DFT code, r²SCAN relaxation in a fixed cell, 6 runs (24 atoms, 96 k-points): from 24 s (2 steps) to 37 s (5 steps) on 16 vCPUs (AMD EPYC), summing to 3.2 min.", "Our DFT code, r²SCAN single point with band energies, 3 runs (24 atoms, 24 k-points): from 11 s (bands at 32 k-points) to 15 s (bands at 31 k-points) on 16 vCPUs (AMD EPYC), summing to 37 s.", "Together these used 62 vCPU-minutes."]}}